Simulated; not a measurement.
{"formula": "HfIrPdIn", "space_group": "F-43m", "property": "Bader charges", "method": {"name": "r²SCAN, with Bader's analysis of the density", "program": "our DFT code", "known_error": "In our tests on over 100 crystals, our DFT code's and VASP's mean charges of an element differed by 0.01 e in the median, and by about 0.3 e at most, in perchlorates, where our DFT code's match a calculation with all the electrons."}, "notes": ["A Bader charge is not an oxidation state: in a salt it's usually smaller, and in an alloy it also counts how the atoms share the space.", "Our own script averages the atoms' charges, and gives any maximum of the density on a bond between two like atoms of a non-metal or metalloid to those atoms.", "Electrons between the atoms, as in an electride, count as an atom's unless the density has a maximum there.", "The values leave out spin–orbit coupling."], "values": {"mean_charges_e": {"Hf": 1.8, "Ir": -1.61, "Pd": -0.77, "In": 0.57}, "mean_basin_volumes_Å3": {"Hf": 12.8, "Ir": 22.7, "Pd": 18.1, "In": 15.5}}, "structure": {"cell": {"a": 6.513}, "sites": [["Hf", "4a", 0, 0, 0], ["Ir", "4c", 0.25, 0.25, 0.25], ["Pd", "4d", 0.75, 0.75, 0.75], ["In", "4b", 0.5, 0.5, 0.5]], "relaxed_in": "r²SCAN", "starting_structure": "a calculated one from the Alexandria database"}, "ground_state": {"method": "r²SCAN", "program": "our DFT code", "energy_above_hull_meV_per_atom": 81, "magnetic_order": "none"}, "run_times": {"this_property": ["Our DFT code, r²SCAN single point with Bader charges (4 atoms, 15×15×15 k-mesh): 11 s on 4 vCPUs (AMD EPYC)."]}}